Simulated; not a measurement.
{"formula": "Fe2NiB2", "space_group": "P4/mbm", "property": "orbital make-up of the electronic states", "method": {"name": "r²SCAN, with Löwdin's projections of the states", "program": "our DFT code", "known_error": "In our tests on 61 crystals, our DFT code and VASP agreed within 0.05 eV on a centre and 1 point on a share nine times in ten, but another choice of orbitals often changes a share by 10 to 60% of itself, and typically moves a centre by 0.1 eV, or by 0.3 for an early metal's d and 0.7 for a metal's p."}, "notes": ["Our DFT code projects the states on free atoms' orbitals, made orthogonal by Löwdin's method, and our own script averages over energy, so counts and shares are approximate.", "A shell's centre is the mean energy of the middle 80% of its filled states, over all its element's atoms, and its marks are the means around their 10% and 90% points. Its count includes its share of the bonds, so a formally empty shell has one too.", "Energies are from the Fermi level, and states are counted down to −12 eV, or −17 for B 2p. A shell may have gaps between its marks, so its centre is a mean and needn't be a level. Weight in a distant band can pull a mark far out, and the centre too.", "Densities of states are of both spins, and are converged to about 5%, except beside narrow peaks and in dips. Those at the Fermi level are averaged over about 0.1 eV, so beside a steep edge they take in its tail.", "The rest of the states lies in shells that aren't named, such as most elements' outer s, or in no orbital, as between the atoms. Most metals' empty p shells aren't projected on, so their neighbours' counts and shares take in part of that weight.", "The remaining notes are on the crystal's structure and ground state.", "r²SCAN puts the magnetic metals Cr, Fe and Co too low in energy beside many of their compounds, so one that has been made can seem unstable, most of all where that element is among its competing phases.", "r²SCAN can give a metal moments that are too large, or that the real one lacks, and can choose the wrong order."], "structure": {"cell": {"a": 5.38, "c": 2.972}, "sites": [["Fe", "4g", 0.1738, 0.6738, 0], ["Ni", "2b", 0, 0, 0.5], ["B", "4h", 0.3824, 0.8824, 0.5]], "relaxed_in": "r²SCAN", "starting_structure": "a calculated one from the Alexandria database"}, "values": {"filled_shells": {"Fe 3d": {"electrons_per_atom": 6.7, "centre_eV": -3.08, "lower_mark_eV": -5.8, "upper_mark_eV": -0.7}, "Ni 3d": {"electrons_per_atom": 8.7, "centre_eV": -2.66, "lower_mark_eV": -4.9, "upper_mark_eV": -0.9}, "B 2p": {"electrons_per_atom": 2.8, "centre_eV": -5.07, "lower_mark_eV": -9.0, "upper_mark_eV": -1.6}}, "states_at_the_fermi_level_per_eV_per_atom": 0.45, "mean_states_per_eV_per_atom_in_ranges_from_the_fermi_level": {"−1.5 to 0 eV": 0.68, "−0.3 to 0 eV": 0.51, "0 to 0.3 eV": 0.49, "0 to 1.5 eV": 0.5}, "shares_at_the_fermi_level_percent": {"Fe 3d": 59, "Ni 3d": 19, "B 2p": 16, "the rest": 6}, "states_at_the_fermi_level_per_eV_per_atom_of_its_element": {"Fe 3d": 0.66, "Ni 3d": 0.42, "B 2p": 0.17}}, "ground_state": {"method": "r²SCAN", "program": "our DFT code", "energy_above_hull_meV_per_atom": 40, "magnetic_order": "ferromagnetic"}, "notes_on_the_results": {"notes": ["Within 1.5 eV of the Fermi level the density of states, per eV and atom and averaged over about 0.1 eV, is highest (1.00) at −0.80 eV. Within 1.5 eV of the Fermi level it is lowest (0.37) at +1.25 eV."]}, "run_times": {"this_property": ["Our DFT code, r²SCAN single point with density of states (10 atoms, 588 k-points, 3,168-point k-mesh for the density of states, spin-polarised): 26 s on 16 vCPUs (AMD EPYC)."]}}